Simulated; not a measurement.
{"formula": "SrPdPtSn2", "space_group": "P4/nmm", "property": "Bader charges", "method": {"name": "r²SCAN, with Bader's analysis of the density", "program": "our DFT code", "known_error": "In our tests on over 100 crystals, our DFT code's and VASP's mean charges of an element differed by 0.01 e in the median, and by about 0.3 e at most, in perchlorates, where our DFT code's match a calculation with all the electrons."}, "notes": ["Sites are numbered by element in the order of the structure's list, and are given only where an element's atoms differ by 0.05 e or more.", "A Bader charge is not an oxidation state: in a salt it's usually smaller, and in an alloy it also counts how the atoms share the space.", "Our own script averages the atoms' charges, and gives any maximum of the density on a bond between two like atoms of a non-metal or metalloid to those atoms.", "Electrons between the atoms, as in an electride, count as an atom's unless the density has a maximum there.", "The values leave out spin–orbit coupling."], "structure": {"origin_choice": 2, "cell": {"a": 4.628, "c": 10.855}, "sites": [["Sr", "2c", 0.25, 0.25, 0.2429], ["Pd", "2c", 0.25, 0.25, 0.6313], ["Pt", "2a", 0.75, 0.25, 0], ["Sn", "2b", 0.75, 0.25, 0.5], ["Sn", "2c", 0.25, 0.25, 0.8766]], "relaxed_in": "r²SCAN", "starting_structure": "a calculated one from the Open Quantum Materials Database"}, "values": {"mean_charges_e": {"Sr": 1.44, "Pd": -0.99, "Pt": -1.06, "Sn": 0.31}, "charges_of_unlike_sites_e": {"Sn1": 0.16, "Sn2": 0.45}, "mean_basin_volumes_Å3": {"Sr": 19.4, "Pd": 25.0, "Pt": 25.7, "Sn": 23.1}}, "ground_state": {"method": "r²SCAN", "program": "our DFT code", "energy_above_hull_meV_per_atom": 34, "magnetic_order": "none"}, "run_times": {"this_property": ["Our DFT code, r²SCAN single point with Bader charges (10 atoms, 384 k-points): 29 s on 4 vCPUs (AMD EPYC)."]}}